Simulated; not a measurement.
{"formula": "Ca2AuGe3", "space_group": "Fddd", "property": "electric field gradients and quadrupole couplings", "method": {"name": "r²SCAN", "program": "dft", "known_error": "These runs use's own PAW data, which differ from the ground state's."}, "notes": ["The gradients are for atoms at rest. Vzz is the tensor's principal value of largest size. A coupling is the size of eQVzz/h, for the isotope's tabulated quadrupole moment Q (Stone, IAEA, INDC(NDS)-0833, 2021). A site's number counts its element's sites in the structure's order.", "Spin–orbit coupling is left out, which can move the gradients at and beside Au. In our tests it moved some heavy elements' by next to nothing, and Bi's in Bi₂Se₃ by over half."], "caution": "Some of these results are doubtful; see the notes after them.", "values": {"sites": {"Ca1": {"Vzz_1e21_V_per_m2": 0.21, "asymmetry": 0.78, "isotope": "43Ca", "quadrupole_coupling_size_MHz": 0.207, "highest_NQR_line_MHz": 0.042}, "Ca2": {"Vzz_1e21_V_per_m2": 0.43, "asymmetry": 0.6, "isotope": "43Ca", "quadrupole_coupling_size_MHz": 0.421, "highest_NQR_line_MHz": 0.087}, "Au": {"Vzz_1e21_V_per_m2": 27.0, "asymmetry": 0.01, "Vzz_axis": "along c", "isotope": "197Au", "quadrupole_coupling_size_MHz": 357, "highest_NQR_line_MHz": 179}, "Ge1": {"Vzz_1e21_V_per_m2": 5.17, "asymmetry": 0.22, "isotope": "73Ge", "quadrupole_coupling_size_MHz": 24.5, "highest_NQR_line_MHz": 4.07}, "Ge2": {"Vzz_1e21_V_per_m2": 5.74, "asymmetry": 0.6, "isotope": "73Ge", "quadrupole_coupling_size_MHz": 27.2, "highest_NQR_line_MHz": 4.4}}}, "structure": {"origin_choice": 2, "cell": {"a": 8.483, "b": 14.685, "c": 17.429}, "sites": [["Ca", "16g", 0.125, 0.125, -0.0007], ["Ca", "16g", 0.125, 0.125, 0.5008], ["Au", "16f", 0.125, 0.2917, 0.125], ["Ge", "16f", 0.125, 0.4599, 0.125], ["Ge", "32h", 0.1228, 0.2923, 0.8692]], "relaxed_in": "r²SCAN", "starting_structure": "a calculated one from the Alexandria database"}, "ground_state": {"method": "r²SCAN", "program": "dft", "energy_above_hull_meV_per_atom": 4, "magnetic_order": "none"}, "notes_on_the_results": {"notes": ["Among the atoms of Au, Vzz lies along 2 different directions.", "By Löwdin's projections in the DFT code, Au's d orbitals hold 9.60 electrons, and dxy + dx²−y² − (dxz + dyz)/2 − dz² is −0.08, with z along the axis of Vzz. These counts move charge from anions to cations, so they compare only between sites with like neighbours, and to about 0.03 electron. A positive imbalance makes Vzz more positive, but uneven p orbitals, which aren't counted, often outweigh it.", "The gradient at Au is less sure than the known error says. Those of linear gold(I) were 11 to 38% too small, and those of square-planar gold(III) up to 1.9 mm/s off, most of all where the measured one is near zero.", "At Ca1, Ca2, Ge1 and Ge2, a coarser mesh of k-points may change the gradient by up to a quarter, or by 0.04 × 10²¹ V/m² where it is small."]}, "run_times": {"this_property": ["r²SCAN single point with electric field gradients (24 atoms, 384 k-points): 84 s on 16 vCPUs (Intel Xeon).", "r²SCAN single point with electric field gradients on a coarser k-mesh as a check (24 atoms, 180 k-points): 4.0 min on 4 vCPUs (Intel Xeon).", "r²SCAN single point (24 atoms, 180 k-points): 53 s on 16 vCPUs (Intel Xeon).", "Together these used 53 vCPU-minutes."]}}